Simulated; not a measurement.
{"material": "amorphous SiO₂/largely crystalline HfO₂ with an oxide layer of 75% Sr and 25% Nb", "family": "dipole layers between amorphous silica and largely crystalline hafnia", "design": {"dopant": "Nb", "codopant": "Sr", "share": 75}, "added_cations_1e14_per_cm2": {"Nb": 1.81, "Sr": 5.44}, "method": "Learned potentials made this structure. NEP89 quenched the two films, and PET-MAD relaxed them, and then, with every mass set to 25 u, melted the middle of the stack at 5000 K, held it at 3200 K for 4.5 ps, cooled it to 1400 K in 9 ps and then to 100 K, and relaxed it. r²SCAN at 500 eV (PAW, Γ point, dipole correction) then relaxed it for up to 12 steps, towards 0.12 eV/Å. Atoms tagged 0 stayed where the potentials put them, and those tagged 2 moved as one body. The undoped stacks' and crystalline oxides' values were calculated beforehand in the DFT code, with the same PAW files. A threshold shift is the vacuum step of a blank, which is the same stack with a layer of HfO₂, less this stack's.", "check_against_measurements": "This method missed its check: for six elements, differences between mean shifts were 0.32 V off, where 0.25 was allowed and predicting no change gives 0.44. That supports a large change's direction, and not its size. The other quantities are unchecked. No measured shift was compared for Nb. Measured with Sr alone, in other stacks: the most negative of five caps of unknown dose (Kirsch et al., Applied Physics Letters, 2008), whose shifts were 0.25 to 0.6 V in size (Sivasubramani et al., VLSI Symposium 2007).", "limits": "There is no silicon channel, gate metal or fixed charge, and the layer was put at the interface by hand. The potentials have no explicit long-range electrostatics. PET-MAD's energies favour large dipoles more than r²SCAN's do, so it probably exaggerates differences between layers. The slab's free faces can set its gap. The melt's height is fixed by an assumed volume for each oxide, which the added thickness mostly repeats.", "note": "This is one small glass. Its step scatters from glass to glass by 0.6 to 1.2 V, depending on the layer, so only the mean of many is a prediction. A state's shares are as the DFT code divides it among the atoms, and another division would give other shares.", "zero_of_the_shifts": "The blank only adds HfO₂ to HfO₂, which should shift nothing, yet its vacuum step lies 0.26 ± 0.05 V from that of the stack with no layer, for an unknown cause. So the zero of these shifts is unsure by about that much, and those from the blank were mostly more negative than the measured ones.", "threshold_shift_of_all_cells_V": {"mean": -0.974, "standard_error": 0.083, "cells": 128, "mean_from_the_stack_with_no_layer": -0.709}, "r2SCAN": {"vacuum_step_hafnia_less_silica_eV": -0.19, "slab_gap_eV": 3.921, "highest_filled_state_shares": {"O": 0.95, "Si": 0.0, "Hf": 0.04, "Nb": 0.0, "Sr": 0.01}, "lowest_empty_state_shares": {"O": 0.38, "Si": 0.01, "Hf": 0.03, "Nb": 0.55, "Sr": 0.03}, "threshold_shift_V": -1.04, "largest_force_left_eV_per_angstrom": 0.061, "dopants": {"Nb": {"effective_coordination_number": 3.8, "oxygen_bond_angstrom": 1.869, "share_of_its_oxygens_on_Si": 0.14, "share_of_its_oxygens_on_Hf": 0.14}, "Sr": {"effective_coordination_number": 4.77, "oxygen_bond_angstrom": 2.501, "share_of_its_oxygens_on_Si": 0.28, "share_of_its_oxygens_on_Hf": 0.56}}, "Si_O_Si_bridges": 46, "oxygens_on_one_Si": 4, "O_O_bonds": 0}, "structure_from_the_learned_potentials": {"cell_angstrom": [10.5, 10.5, 29.0], "elements": "O Si O O Si Si O O O O O Si O Si O Si O O Si O O O O Si Si O Si O Si O Si O O O Si Si O O Si O O O Si O Si O Si Si Si O O O Si Si O O O Si O O O O O O O Si O O O O O O O O O Hf Hf O O O O O O O O Hf O O O O O O O Hf O O O O O O Hf Hf O O O O Hf O Hf Hf O O O Hf Hf O O O O Hf O O O Hf O Hf O O O Hf Hf Hf O Hf O Hf O Hf Hf Hf Hf O O Hf Nb Sr O Sr O Sr O O Sr O Sr O O Sr O O O O Nb", "tags": "1000001100100110001011011011110010101011100100010011000011100010000010102122111222221221122212122111122111111221111212211121222222222211112211111111111111111111111", "positions_angstrom": [[8.372, 9.479, 9.542], [5.124, 1.172, 6.137], [5.323, 3.706, 8.475], [8.865, 1.651, 5.84], [7.66, 2.62, 6.359], [10.136, 1.412, 6.81], [0.318, 1.198, 10.172], [10.07, 2.138, 12.546], [8.237, 4.099, 6.106], [4.528, 6.225, 8.481], [9.698, 10.185, 12.107], [8.641, 9.618, 7.967], [7.549, 8.554, 5.115], [3.192, 1.213, 11.694], [4.398, 6.719, 14.047], [0.167, 6.698, 8.501], [8.772, 8.165, 7.265], [3.753, 8.69, 8.942], [2.726, 9.877, 9.304], [9.89, 0.076, 7.688], [8.859, 2.845, 10.342], [8.07, 8.072, 11.661], [0.75, 8.021, 7.705], [0.246, 0.852, 11.758], [8.596, 2.817, 11.988], [2.434, 0.303, 8.001], [7.226, 8.842, 10.505], [1.691, 6.152, 14.793], [2.126, 4.098, 10.952], [3.413, 0.429, 10.323], [5.025, 7.752, 8.526], [9.002, 6.321, 5.296], [6.006, 1.848, 10.199], [10.246, 2.674, 7.839], [9.235, 8.716, 12.634], [6.013, 2.256, 8.672], [4.686, 1.14, 12.395], [3.163, 4.462, 7.078], [10.27, 2.626, 9.522], [1.659, 4.958, 12.204], [7.788, 1.842, 16.373], [3.552, 1.296, 5.757], [1.809, 5.321, 6.775], [7.356, 1.752, 12.37], [9.44, 5.14, 6.325], [1.423, 5.681, 8.328], [2.34, 0.419, 6.391], [1.136, 7.89, 11.046], [8.935, 7.883, 5.656], [7.305, 10.165, 7.242], [1.474, 9.215, 10.146], [8.765, 8.575, 14.132], [4.047, 4.688, 8.47], [1.264, 8.144, 6.156], [5.156, 1.198, 7.775], [0.493, 4.634, 6.055], [6.21, 7.934, 9.644], [6.12, 1.047, 11.581], [0.832, 3.704, 10.037], [9.471, 5.82, 7.802], [0.996, 1.225, 5.985], [10.416, 8.448, 5.252], [0.149, 7.898, 12.388], [2.024, 6.709, 5.909], [6.22, 2.295, 5.647], [6.49, 9.203, 6.194], [7.465, 2.416, 7.963], [5.609, 8.139, 7.05], [0.13, 7.015, 10.078], [2.268, 9.375, 5.868], [1.774, 0.627, 12.4], [5.518, 10.246, 5.46], [4.456, 5.038, 23.835], [0.032, 4.994, 20.138], [6.94, 10.286, 22.067], [8.415, 3.287, 23.454], [9.67, 6.874, 19.739], [5.565, 8.515, 20.21], [5.624, 4.982, 20.118], [1.691, 3.283, 22.068], [4.458, 8.535, 23.831], [6.938, 3.288, 22.072], [9.663, 3.295, 21.867], [4.459, 1.536, 23.832], [2.952, 10.141, 17.746], [5.826, 5.038, 22.362], [4.416, 10.289, 21.874], [5.518, 3.153, 18.04], [4.939, 9.473, 15.659], [1.691, 6.783, 22.07], [2.016, 1.531, 23.882], [9.71, 1.539, 23.82], [8.113, 6.143, 18.859], [0.577, 5.034, 22.353], [2.784, 3.07, 17.809], [7.27, 8.538, 23.883], [2.015, 5.031, 23.883], [0.398, 1.544, 20.13], [5.609, 6.859, 18.117], [5.569, 1.578, 20.216], [1.568, 1.494, 18.064], [0.58, 8.533, 22.351], [4.412, 6.789, 21.876], [3.126, 5.046, 19.625], [8.146, 10.444, 18.263], [10.466, 2.93, 17.915], [6.928, 1.556, 18.663], [2.52, 7.497, 11.777], [6.919, 8.631, 18.496], [0.581, 1.533, 22.35], [7.271, 1.536, 23.882], [5.682, 10.359, 18.309], [8.036, 3.5, 18.604], [9.502, 10.295, 19.779], [4.039, 3.262, 19.532], [2.016, 8.535, 23.882], [3.032, 1.418, 19.693], [6.94, 6.786, 22.072], [1.693, 10.284, 22.065], [8.856, 3.474, 16.591], [8.395, 8.546, 19.892], [7.715, 8.291, 16.788], [9.709, 5.039, 23.828], [9.652, 3.146, 19.806], [9.711, 8.535, 23.823], [8.416, 6.785, 23.455], [4.411, 3.292, 21.877], [9.663, 6.788, 21.866], [7.269, 5.036, 23.885], [3.161, 3.282, 23.461], [8.417, 10.285, 23.452], [5.828, 1.536, 22.36], [9.666, 10.287, 21.866], [3.163, 10.283, 23.458], [0.404, 8.584, 20.269], [6.597, 5.082, 18.303], [1.339, 0.962, 16.113], [4.162, 6.817, 19.631], [3.163, 6.783, 23.461], [5.829, 8.537, 22.36], [4.26, 10.296, 19.752], [7.246, 4.703, 16.316], [3.054, 8.641, 20.042], [1.664, 8.571, 18.585], [3.338, 10.261, 15.756], [10.121, 5.52, 13.445], [6.401, 9.989, 11.293], [1.643, 5.216, 17.492], [0.322, 10.174, 18.222], [1.541, 2.617, 14.389], [3.279, 4.511, 9.888], [2.807, 2.764, 11.667], [6.479, 7.603, 15.02], [2.474, 8.961, 14.581], [5.718, 2.772, 15.497], [3.755, 1.428, 15.071], [8.346, 4.185, 12.692], [9.291, 10.009, 16.16], [10.23, 3.952, 15.305], [8.335, 1.536, 20.133], [0.269, 7.16, 18.101], [2.952, 7.166, 17.994], [2.717, 7.217, 13.748]]}, "structure_after_r2SCAN": {"cell_angstrom": [10.5, 10.5, 29.0], "elements": "O Si O O Si Si O O O O O Si O Si O Si O O Si O O O O Si Si O Si O Si O Si O O O Si Si O O Si O O O Si O Si O Si Si Si O O O Si Si O O O Si O O O O O O O Si O O O O O O O O O Hf Hf O O O O O O O O Hf O O O O O O O Hf O O O O O O Hf Hf O O O O Hf O Hf Hf O O O Hf Hf O O O O Hf O O O Hf O Hf O O O Hf Hf Hf O Hf O Hf O Hf Hf Hf Hf O O Hf Nb Sr O Sr O Sr O O Sr O Sr O O Sr O O O O Nb", "tags": "1000001100100110001011011011110010101011100100010011000011100010000010102122111222221221122212122111122111111221111212211121222222222211112211111111111111111111111", "positions_angstrom": [[8.362, 9.514, 9.531], [5.124, 1.172, 6.137], [5.323, 3.706, 8.475], [8.865, 1.651, 5.84], [7.66, 2.62, 6.359], [10.136, 1.412, 6.81], [0.358, 1.213, 10.136], [10.098, 2.134, 12.512], [8.237, 4.099, 6.106], [4.528, 6.225, 8.481], [9.706, 10.199, 12.016], [8.641, 9.618, 7.967], [7.549, 8.554, 5.115], [3.223, 1.206, 11.666], [4.453, 6.688, 13.926], [0.167, 6.698, 8.501], [8.772, 8.165, 7.265], [3.753, 8.69, 8.942], [2.738, 9.884, 9.296], [9.89, 0.076, 7.688], [8.871, 2.844, 10.329], [8.154, 8.016, 11.56], [0.75, 8.021, 7.705], [0.278, 0.86, 11.722], [8.632, 2.818, 11.98], [2.434, 0.303, 8.001], [7.25, 8.826, 10.49], [1.736, 6.289, 14.692], [2.134, 4.093, 10.941], [3.447, 0.433, 10.291], [5.025, 7.752, 8.526], [9.002, 6.321, 5.296], [6.057, 1.808, 10.181], [10.246, 2.674, 7.839], [9.295, 8.716, 12.529], [6.013, 2.256, 8.672], [4.722, 1.12, 12.341], [3.163, 4.462, 7.078], [10.283, 2.632, 9.518], [1.666, 4.928, 12.202], [7.96, 1.917, 16.074], [3.552, 1.296, 5.757], [1.809, 5.321, 6.775], [7.384, 1.752, 12.366], [9.44, 5.14, 6.325], [1.423, 5.681, 8.328], [2.34, 0.419, 6.391], [1.195, 7.89, 10.986], [8.935, 7.883, 5.656], [7.305, 10.165, 7.242], [1.472, 9.238, 10.106], [8.817, 8.533, 14.007], [4.047, 4.688, 8.47], [1.264, 8.144, 6.156], [5.156, 1.198, 7.775], [0.493, 4.634, 6.055], [6.212, 7.938, 9.635], [6.166, 1.023, 11.574], [0.842, 3.717, 10.017], [9.471, 5.82, 7.802], [0.996, 1.225, 5.985], [10.416, 8.448, 5.252], [0.243, 7.957, 12.33], [2.024, 6.709, 5.909], [6.22, 2.295, 5.647], [6.49, 9.203, 6.194], [7.465, 2.416, 7.963], [5.609, 8.139, 7.05], [0.134, 7.022, 10.066], [2.268, 9.375, 5.868], [1.801, 0.628, 12.347], [5.518, 10.246, 5.46], [4.646, 5.126, 23.517], [0.209, 5.088, 19.794], [7.13, 10.375, 21.75], [8.605, 3.376, 23.136], [9.843, 6.969, 19.431], [5.744, 8.59, 19.894], [5.798, 5.066, 19.793], [1.88, 3.372, 21.751], [4.648, 8.624, 23.514], [7.127, 3.376, 21.754], [9.852, 3.384, 21.549], [4.648, 1.625, 23.514], [3.141, 10.24, 17.454], [6.015, 5.126, 22.044], [4.605, 10.377, 21.557], [5.697, 3.239, 17.717], [5.096, 9.639, 15.339], [1.88, 6.872, 21.753], [2.206, 1.62, 23.564], [9.9, 1.628, 23.503], [8.254, 6.263, 18.587], [0.766, 5.123, 22.036], [2.948, 3.16, 17.498], [7.46, 8.627, 23.565], [2.205, 5.12, 23.566], [0.589, 1.636, 19.822], [5.764, 6.947, 17.773], [5.75, 1.676, 19.9], [1.745, 1.586, 17.794], [0.77, 8.621, 22.033], [4.601, 6.878, 21.558], [3.309, 5.127, 19.328], [8.32, 10.527, 17.975], [10.625, 2.971, 17.619], [7.102, 1.642, 18.362], [2.59, 7.449, 11.634], [7.114, 8.722, 18.239], [0.77, 1.622, 22.033], [7.46, 1.624, 23.564], [5.862, 10.446, 18.011], [8.214, 3.62, 18.31], [9.69, 10.391, 19.476], [4.23, 3.353, 19.226], [2.206, 8.624, 23.564], [3.219, 1.509, 19.39], [7.129, 6.875, 21.754], [1.882, 10.373, 21.748], [9.002, 3.548, 16.331], [8.591, 8.65, 19.618], [7.906, 8.348, 16.545], [9.898, 5.128, 23.51], [9.829, 3.235, 19.504], [9.9, 8.624, 23.505], [8.606, 6.874, 23.137], [4.6, 3.381, 21.559], [9.853, 6.876, 21.548], [7.458, 5.125, 23.567], [3.351, 3.371, 23.143], [8.606, 10.374, 23.134], [6.017, 1.625, 22.042], [9.856, 10.376, 21.548], [3.352, 10.372, 23.14], [0.597, 8.669, 19.952], [6.765, 5.185, 17.997], [1.509, 1.037, 15.833], [4.334, 6.903, 19.314], [3.352, 6.871, 23.143], [6.018, 8.626, 22.042], [4.439, 10.382, 19.447], [7.417, 4.799, 16.009], [3.234, 8.728, 19.726], [1.839, 8.659, 18.271], [3.489, 10.408, 15.488], [10.101, 5.654, 13.411], [6.455, 9.957, 11.326], [1.761, 5.299, 17.255], [0.507, 10.268, 17.921], [1.734, 2.813, 14.242], [3.28, 4.513, 9.876], [2.848, 2.759, 11.626], [6.525, 7.61, 14.918], [2.617, 9.051, 14.36], [5.915, 2.86, 15.161], [3.895, 1.594, 14.832], [8.37, 4.182, 12.686], [9.453, 10.084, 15.897], [10.419, 4.079, 15.123], [8.518, 1.635, 19.817], [0.415, 7.282, 17.783], [3.113, 7.236, 17.692], [2.803, 7.276, 13.63]]}, "run_times": ["melt and quench of 2 cells with the learned potential PET-MAD, 64 runs (163 atoms): 3,030 to 8,620 s each on 4 vCPUs (AMD EPYC, Intel Xeon).", "r²SCAN relaxation, 128 runs (163 atoms): 146 to 1,236 s each on 16 vCPUs (AMD EPYC, Intel Xeon).", "HSE06 single point, 4 runs (163 atoms): 432 to 804 s each on 16 vCPUs (AMD EPYC)."]}